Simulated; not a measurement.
{"formula": "Mg5In6", "space_group": "C2/m", "property": "plasma frequency and Fermi velocity", "method": {"name": "r²SCAN", "program": "The DFT code and BoltzTraP2 26.3.1", "known_error": "In our tests on 28 metals, its plasma frequencies missed the measured ones by 13% in the median and were mostly too high, most of all in the magnets Fe and FeSn, at 1.7 and 2.6 times the measured."}, "notes": ["BoltzTraP2 interpolated the bands from 13192 irreducible k-points. The sums over the Fermi surface are at 300 K, without spin–orbit coupling. The plasma frequency is Drude's, unscreened. All electrons are taken to have one mean free path λ, which isn't calculated. Correlations that make electrons heavier are left out."], "values": {"plasma_frequency_eV": 6.62, "rms_fermi_velocity_1e5_m_per_s": 10.2, "resistivity_times_mean_free_path_1e-16_ohm_m2": 12.3, "lowest_plasma_frequency_eV": 5.76, "highest_plasma_frequency_eV": 7.32, "resistivity_times_mean_free_path_along_best_axis_1e-16_ohm_m2": 10.4, "resistivity_times_mean_free_path_along_worst_axis_1e-16_ohm_m2": 15.3}, "structure": {"cell": {"a": 8.624, "b": 11.879, "c": 5.532, "beta": 112.22}, "sites": [["Mg", "2a", 0, 0, 0], ["Mg", "4g", 0, 0.2773, 0], ["Mg", "4h", 0, 0.1361, 0.5], ["In", "4i", 0.3065, 0, 0.8449], ["In", "8j", 0.1931, 0.3613, 0.6496]], "relaxed_in": "r²SCAN", "starting_structure": "a calculated one from the Alexandria database"}, "ground_state": {"method": "r²SCAN", "program": "dft", "energy_above_hull_meV_per_atom": 55, "magnetic_order": "none"}, "notes_on_the_results": {"notes": ["The plasma frequency is 7.32 eV at 14° from [101], 6.68 at 12° from [10−1] and 5.76 along b, with a root mean square of 6.62. On their own k-mesh, these sums have 0.38 states per eV and atom at the Fermi level.", "The resistivity times λ is 10.4 × 10⁻¹⁶ Ω m² at 15° from [101], 12.0 at 12° from [10−1] and 15.3 along b, with a harmonic mean of 12.3.", "The remaining notes are on the crystal's structure and ground state.", "Another structure of this formula, one from Alexandria in space group C2/m too but with its atoms arranged differently, lies 33 meV per atom below the crystal."]}, "run_times": {"this_property": ["r²SCAN single point with band energies, 17 runs (11 atoms, 175 k-points): from 7 s (bands at 97 k-points) to 88 s (bands at 2,198 k-points) on 16 vCPUs (Intel Xeon), summing to 14 min.", "BoltzTraP2, band interpolation and Boltzmann transport, 4 runs (11 atoms, 7 bands): from 14 s (97 irreducible k-points) to 26 s (1,705 irreducible k-points) on 4 vCPUs (Intel Xeon), summing to 71 s.", "BoltzTraP2, band interpolation and Boltzmann transport, 2 runs (11 atoms, 7 bands): 73 s (4,560 irreducible k-points) and 8.5 min (13,192 irreducible k-points) on 32 vCPUs (Intel Xeon).", "Together these used 9.0 vCPU-hours."]}}